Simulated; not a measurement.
{"step": "SiCl4* → SiCl3* + Cl*", "covered_by": "(EtCp)*, 5 in the cell, or 3.4 a nm²", "abbreviations": {"EtCp": "ethylcyclopentadienyl, C7H9"}, "face": "CoSi₂(111)", "about": "Part of a network of reactions for the thermal atomic layer deposition of CoSi2 on itself. The slab was cut from the crystal at rev-vdW-DF2's lattice (a = 5.349 Å), and is 10.7 Å thick, with its lowest 50% of atoms held and Si outermost. In rev-vdW-DF2 it had the lowest surface energy of 18 endings of 9 low-index faces that aren't polar, each in its smallest cell, at chemical potentials midway between those of the film's equilibria with its two neighbouring solids. In rev-vdW-DF2's tests of this slab with Cl, CO and an adatom, a finer k-mesh than the energies' moved an energy of adsorption by up to 0.02 eV (1.6%), a wider cell (where the site was the same) by 0.01 eV (1.2%), and more held layers by 0.09 eV (7.5%), where the percentages are of those energies' mean size.", "method": "Plane-wave PAW DFT in our DFT code. rev-vdW-DF2 made the structures and vibrations, from starts that learned potentials proposed, and r²SCAN+rVV10, optB88-vdW and RPBE are single points on those structures. optB88-vdW is close kin to rev-vdW-DF2, so their agreement shows little. RPBE has no dispersion, so it binds large fragments too weakly, to the slab and to each other. A star marks what is adsorbed. Energies are electronic, with no zero-point energy unless they say so. PET-MAD ran with D3 dispersion. The slab is Co48Si96, with its lowest 72 atoms held, in a cell of 1.49 nm² by 32.5 Å, with a dipole correction. Its k-mesh is 2×2 shifted for structures and 3×3 shifted for energies, which are extrapolated from a Gaussian smearing of 0.2 eV. Each energy had a search for lower electronic states. rev-vdW-DF2's also tested for a magnet, and the other methods have spin only where it found one. In a bond or a structure the slab's atoms are marked (s) and the layer's (l), and z is from the slab's highest atom under the layer alone. Atoms count as bonded within 1.22 times the sum of their covalent radii plus 0.1 Å, and hollows of different stacking aren't told apart. Wavenumbers are with the slab held still, so by the reduced mass the stretch of a bond to one of its atoms is too low, by up to about half where that atom is much the lighter. The layer is held still too, so the stretch of a heavy atom's bond to one of its light atoms can be several times too low. The layer's copies are spectators, and whatever the equation names is added to them. Every structure has that same count, which stay whole on the slab but are arranged anew, and its energy is taken against the layer alone, as its own search arranged it, which needn't be the lowest way. What is added can squeeze the spectators into the rest of a small cell, which can cost more than on a wide face at this coverage. Only a metal atom that is added, bare or in a complex, may bond to spectators, and not if one of its ligands is their like. Any other bond to one counts as another species, and so as another step. Whether such a layer would form, or last at a process's temperature, isn't tested here. Each reactant and product is at its lowest found, in a cell of its own with the whole layer. But SiCl4* was sought by landing the free molecule, so a lower form may lie behind a barrier. A path may pass through such a form, and the values still count from the given one.", "the_layer_alone_in_rev-vdW-DF2": {"copies_by_their_bonds": {"C to 1 Co and 1 Si (×2); C to 1 Si": 1, "C to 1 Co and 1 Si; C to 1 Si (×2)": 1, "C to 1 Co; C to 1 Co and 1 Si; C to 1 Si": 1, "C to 1 Co; C to 1 Si (×2)": 1, "C to 1 Si": 1}}, "search": "The learned potential PET-MAD began 18 scans and 40 guesses with the bonds half made, tried tops in 112 further arrangements of the spectators, and refined the lowest. DFT tried 3 of its lowest paths, and a lower one may exist. Moves between sites, of the spectators too, are taken to be faster than the step.", "known_errors": ["Against 15 barriers of small molecules on Ru, Rh, Ir and NiAl, derived from measurements (three are those of functionals that match molecular beams, one of them RPBE), the mean absolute error was 0.41 eV (46% of the mean size) in rev-vdW-DF2, 0.50 (55%) in r²SCAN+rVV10, 0.35 (39%) in optB88-vdW and 0.16 (18%) in RPBE. On average rev-vdW-DF2 put the 7 from the gas 0.56 eV (77%) too low, the 5 splittings on the surface 0.29 eV (31%) too low and the 3 recombinations 0.28 eV (22%) too high. In rev-vdW-DF2, 29 differences between them of over 0.2 eV (0.87 on average) were 58% off, and 86% had the right sign. So rev-vdW-DF2 missed our pass mark (0.2 eV and 25%, with differences under 50% off and 85% right in sign). RPBE met it. Trends between faces are barely tested. No measured case had a halogen, a precursor or a large ligand, or was on Mo or a silicide.", "That check is of clean faces. Among spectators only two values were checked, water's binding among O on Ru and CO's barrier to burning among O on Rh (with 0.44 of a layer, against the measured 0.5), and the mean absolute error was 0.18 eV (20% of the mean size) in rev-vdW-DF2, 0.33 (37%) in r²SCAN+rVV10, 0.18 (21%) in optB88-vdW and 0.27 (30%) in RPBE. These are too few for a pass.", "A lower arrangement may exist. A fragment that is no step's reactant has seldom had such a start.", "Of 161 random states and tops on covered faces, a search twice as long from another seed found one lower by over 0.1 eV for 29 (18%), by 1.12 eV at most, and only a higher one for 25. It found one for 1 of the 2 that had none.", "In 14 random cases with no spin in the narrower cells, VASP's r²SCAN+rVV10 gave the saddles' heights over their two ends within 0.008 eV of this program's on average (1.0% of their mean size), and 0.04 eV at worst."], "outcome": "The top is a saddle that was converged on DFT's forces, with a negative curvature along its mode. DFT relaxations from its two sides gave the structures before and after it. Those could stop at 0.05 eV/Å, so either may be a shelf and no true minimum.", "top_above_the_reactants_eV": {"covered": {"rev-vdW-DF2": 1.63, "r²SCAN+rVV10": 1.94, "optB88-vdW": 1.58, "RPBE": 2.52, "range": "0.94 eV, 49% of their mean size (0.36 eV without RPBE)"}, "clean": {"rev-vdW-DF2": 1.06, "r²SCAN+rVV10": 1.06, "optB88-vdW": 1.14, "RPBE": 1.4}}, "top_above_the_free_molecule_eV": {"covered": {"rev-vdW-DF2": 1.26, "r²SCAN+rVV10": 1.55, "optB88-vdW": 1.03, "RPBE": 2.77, "range": "1.74 eV, 105% of their mean size (0.52 eV without RPBE)", "signs": "agree"}, "clean": {"rev-vdW-DF2": 0.66, "r²SCAN+rVV10": 0.64, "optB88-vdW": 0.63, "RPBE": 1.62}}, "rates": {"about": "By transition-state theory, at kT/h over the highest in free energy of the top and the two sides, with no tunnelling, diffusion or count of equivalent paths. Where two fragments meet, a constant is per site, and is to be multiplied by both coverages. The adsorbate's atoms vibrate harmonically on a rigid slab, with imaginary modes and those under 50 cm⁻¹ raised to that, which understates the entropy of what is loosely bound. They leave out the layer's own vibrations and the entropy of its arrangements. The products apart have no energy here, so no rise to them is counted.", "°C": [200, 300, 400], "forward": {"rev-vdW-DF2_zero_point_change_to_the_top_eV": -0.05, "rev-vdW-DF2_prefactor_over_the_top_at_300_°C_per_s": "5.1e+12", "log10_rate_constant_per_s": {"rev-vdW-DF2": [-4.3, -1.2, 0.9], "r²SCAN+rVV10": [-7.6, -4.0, -1.4], "optB88-vdW": [-3.6, -0.7, 1.3], "RPBE": [-13.7, -9.0, -5.8], "range": [10.1, 8.3, 7.1], "range_without_RPBE": [4.0, 3.3, 2.7]}}, "from_the_gas": {"about": "Of an ideal gas that is trapped at every collision, and then either leaves or takes this step, on 15 sites a nm². It assumes a free way to where the path begins, which may be a ready hole in the layer, so the real chance may be orders of magnitude lower.", "collisions_per_site_and_s_at_10_Pa": [6200.0, 5600.0, 5200.0], "log10_chance_per_collision_if_the_way_in_is_free": {"rev-vdW-DF2": [-16.6, -14.1, -12.3], "r²SCAN+rVV10": [-19.7, -16.6, -14.5], "optB88-vdW": [-14.2, -12.1, -10.6], "RPBE": [-32.6, -27.3, -23.5], "range": [18.4, 15.2, 12.9], "range_without_RPBE": [5.5, 4.5, 3.9]}}}, "in_rev-vdW-DF2": {"apart": {"SiCl4*": "it lies clear of the slab", "Cl*": "Cl to 1 Si"}, "along_the_path": {"before": {"eV_against_the_top_on_the_structures_mesh": -1.63, "parting_Si2–Cl5_Å": 2.04, "bonded": "it lies clear of the slab"}, "top": {"eV_against_the_top_on_the_structures_mesh": 0.0, "parting_Si2–Cl5_Å": 2.56, "bonded": "Cl to 1 Si"}, "after": {"eV_against_the_top_on_the_structures_mesh": -0.37, "parting_Si2–Cl5_Å": 3.74, "bonded": "Cl to 1 Co and 1 Si"}}, "at_the_top": {"bonds_to_the_slab_Å": {"Cl5–Si(s)": [2.47]}, "own_bonds_Å": {"Cl1–Si2": 2.11, "Si2–Cl3": 2.1, "Si2–Cl4": 2.11, "Si2–Cl5": 2.56}, "bader_charge_e": -0.63, "bader_charges_e": {"Cl1": -0.71, "Si2": 2.05, "Cl3": -0.72, "Cl4": -0.72, "Cl5": -0.53}, "work_function_eV": {"the_layer_alone": 3.71, "with_it": 4.41}, "wavenumbers_cm-1": "154i 23 44 48 61 69 81 132 153 164 190 225 402 473 490", "to_the_nearest_spectators_Å": ["Cl5–H(l) 2.43", "Cl5–H(l) 2.67", "Cl5–H(l) 2.80"], "structure_Å": "Cl1 0.00 0.00 5.02; Si2 -1.95 0.36 4.31; Cl3 -2.64 1.86 5.63; Cl4 -2.93 -1.45 4.78; Cl5 -2.86 0.87 1.98; Si(s) -2.72 -0.34 -0.17; H(l) -1.14 -0.84 1.84; H(l) -4.68 1.72 3.73; H(l) -4.22 3.31 1.88"}}, "notes": ["Some of the clean face's values are from a cell of another width.", "In RPBE the reactant lies above the free molecule at this structure, so barriers and rates from that state mean little there."], "doubts": ["Some of these results are doubtful; see the notes after them."], "notes_on_the_results": {"doubts": ["Past the top one product has yet to bond to the surface. DFT didn't follow the rest of the way, so the barrier may be too low."]}, "run_times": ["a search for a fragment's layers with the learned potential PET-MAD (272 atoms): 11,290 s on 16 vCPUs (AMD EPYC).", "anneals by molecular dynamics, and relaxations with a learned potential, and not DFT (224 atoms): 123 s on one shared H100.", "relaxations with a learned potential, and not DFT (224 atoms): 2 s on one shared H100.", "rev-vdW-DF2 relaxation of a slab in our DFT code, 4 runs (224 atoms): 333 to 843 s each on 16 vCPUs (AMD EPYC, Intel Xeon).", "rev-vdW-DF2 single point on a slab in our DFT code, with a search for lower electronic states, 2 runs (224 to 229 atoms): 541 to 846 s each on 32 vCPUs (Intel Xeon).", "a search for a fragment's poses with the learned potential PET-MAD (149 atoms): 877 s on 16 vCPUs (Intel Xeon).", "a search for a step's saddles with the learned potential PET-MAD, 2 runs (149 to 229 atoms): 1,832 to 7,006 s each on 16 vCPUs (AMD EPYC).", "a search for a fragment's poses among spectators with the learned potential PET-MAD (229 atoms): 1,536 s on 16 vCPUs (Intel Xeon).", "rev-vdW-DF2 search for a saddle and its ends in our DFT code, with the learned potential PET-MAD choosing the steps (229 atoms): 2,992 s on 16 vCPUs (AMD EPYC).", "r²SCAN+rVV10 single point on a slab in our DFT code, with a search for lower electronic states, 2 runs (224 to 229 atoms): 253 to 291 s each on 32 vCPUs (AMD EPYC, Intel Xeon).", "optB88-vdW single point on a slab in our DFT code, with a search for lower electronic states, 2 runs (224 to 229 atoms): 85 to 86 s each on 32 vCPUs (AMD EPYC).", "RPBE single point on a slab in our DFT code, with a search for lower electronic states, 2 runs (224 to 229 atoms): 57 to 72 s each on 32 vCPUs (AMD EPYC, Intel Xeon).", "rev-vdW-DF2 single point on a slab in our DFT code, with a search for lower electronic states (224 atoms): 81 s on 16 vCPUs (Intel Xeon).", "rev-vdW-DF2 force constants of an adsorbate by finite differences in our DFT code (229 atoms): 1,527 s on 16 vCPUs (Intel Xeon)."]}